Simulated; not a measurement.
{"subject": "Diffusion of one As adatom on bare GaAs(110)", "series": ["Adatoms on bare GaAs(110), in which the adatom changes", "As adatoms on bare faces of compounds and semiconductors, in which the substrate changes"], "substrate": "The cell has Ga₃₀As₃₀ and one adatom, in 11.98 × 11.30 Å at 90°, and is 24.0 Å high. The slab was cut from the bulk crystal, with 5 atomic layers and a bare, relaxed back. The lowest 2 are held. Its lattice constants are r²SCAN+rVV10's. The clean slab was relaxed in each semilocal method, also from one random shake, which found nothing lower by over 0.02 eV.", "method": {"r²SCAN+rVV10": "Plane-wave PAW in the DFT code, with a cutoff of 450 eV (the middle of a smooth one), 2 × 2 k-points shifted off Γ, Gaussian smearing of 0.01 eV extrapolated to zero, and a dipole correction. Spin is collinear, with a free moment. Each site and saddle is converged to 0.03 eV/Å on DFT's own forces, and each saddle's DFT curvature along its path is negative or nearly zero, unless a doubt says otherwise. Forces had an SCF tolerance of 1e-6 eV an atom, which is looser than the default. Each energy had the default, and the program's search for lower electronic states.", "rev-vdW-DF2": "Converged in the same way in the same cell, with a cutoff of 420 eV. Its points began at r²SCAN+rVV10's, and it had no search of its own for other sites or paths.", "PBEsol": "Converged in the same way in the same cell, with a cutoff of 420 eV. Its points began at r²SCAN+rVV10's, and it had no search of its own for other sites or paths.", "HSE06+D3(BJ)": "Single points on r²SCAN+rVV10's structures, at 420 eV, with the search for lower electronic states. D3 has its published weights, under which its coefficients can jump along a path, so the barriers are HSE06's without it. Only each route's highest saddle was repeated.", "search": "The learned potential PET-MAD-S v1.6.0, corrected to this case's 104 r²SCAN+rVV10 points, proposed the structures. From 16 unlike places it found 5 sites and traced 16 paths between sites. Exchange with the surface's atoms isn't covered. Every energy here is DFT's, but which sites a saddle joins, and the stability of each point in other directions, rest on that corrected potential. Further rounds let routes stop at minima beneath the surface that lie above the lowest site, but DFT converged no lower route.", "left_out": "The energies have no zero-point or thermal part, and no spin–orbit coupling. The cell is neutral, and the surface has no defects but those named."}, "known_errors": ["Against 87 measured barriers on flat faces, mostly of metals, r²SCAN+rVV10's median error is 26% (0.08 eV), more often too high than too low, which misses our mark of 20%. Between cases that share an adatom or a substrate and differ by over 0.1 eV, it has the right order in 169 of 186 pairs, with a mean error of 47% of the mean difference. The measurements have errors too, and those of different laboratories sometimes differ severalfold. Only 9 of them aren't on metals (Ge(001), Si(001), TiO2(110), graphene), and there the median error is 31% (0.09 eV), or 26% in PBEsol.", "Against 26 measured adsorption energies of metal atoms, nearly all on metals, r²SCAN+rVV10's median error is 26% (0.53 eV; always guessing the measured median gives 15%), and it binds too strongly in 21. That misses our mark of 10%.", "A harder search from other starts, begun on another potential, was made for 19 random cases of this sort (4 slower ones, on the less symmetric faces above all, had not ended, and may do worse). It changed 1 of 18 barriers by over 0.03 eV (+0.12 eV), and 3 more had a value in only one of the searches. Rearranged structures are only met by chance, and it met one over 0.1 eV below the usual search's lowest in 4 of those cases. In one its lowest site was 0.1 eV (3%) lower.", "Thicker or wider slabs of this sort weren't tried with an adatom."], "meanings": "An adsorption energy is from the clean slab and the free atom, and is negative where the atom binds. A barrier for hopping is the highest saddle on the lowest route that was found from the adatom's lowest site to a copy of it, less that site's energy. A structure counts as rearranged, and not as a site, if an atom of the slab has left its place, or if the adatom lies over 2 Å below where it would touch the slab from above (by covalent radii).", "energies_eV": {"barrier for hopping, in the easiest direction": {"r²SCAN+rVV10": 0.489, "rev-vdW-DF2": 0.288, "PBEsol": 0.288, "HSE06": 0.509}, "barrier for hopping, in any other direction": {"r²SCAN+rVV10": 1.157, "rev-vdW-DF2": 1.097, "PBEsol": 1.026, "HSE06": 1.155}, "adsorption energy": {"r²SCAN+rVV10": -1.979, "rev-vdW-DF2": -2.102, "PBEsol": -2.287, "HSE06+D3(BJ)": -2.028}}, "agreement_between_methods": ["The barrier for hopping spans 0.221 eV among these 4 methods, or 56% of their mean size.", "The adsorption energy spans 0.308 eV among these 4 methods, or 15% of their mean size.", "They agree on the sign of each energy that more than one of them gives."], "rates_per_second": {"about": "At 25, 100, 250 and 400 °C, for crossing one copy of that saddle from the site that its barrier counts from, by transition-state theory with no tunnelling or recrossing. Every method takes r²SCAN+rVV10's prefactors, which treat the adatom alone, on a held slab, as a quantum harmonic oscillator. The prefactors haven't been checked against measurements, and an error of 0.1 eV in a barrier changes a rate 49-fold at 25 °C and 5.6-fold at 400 °C.", "hopping, in the easiest direction": {"prefactor": "2.6e12, 2.6e12, 2.5e12, 2.5e12 (from vibrations of 1.6, 4.6 and 5.8 THz at the site, and 3.9 and 4.3 THz across the saddle)", "r²SCAN+rVV10": "1.4e4, 6.4e5, 4.9e7, 5.5e8", "rev-vdW-DF2": "3.5e7, 3.3e8, 4.3e9, 1.8e10", "PBEsol": "3.5e7, 3.3e8, 4.3e9, 1.8e10", "HSE06": "6.4e3, 3.4e5, 3.2e7, 3.9e8", "fastest_over_slowest": "5.4e3, 9.7e2, 1.3e2, 45"}, "hopping, in any other direction": {"prefactor": "4.9e12, 4.8e12, 4.8e12, 4.8e12 (from vibrations of 1.6, 4.6 and 5.8 THz at the site, and 1.6 and 5.4 THz across the saddle)", "r²SCAN+rVV10": "1.4e-7, 1.1e-3, 3.4e1, 1.0e4", "rev-vdW-DF2": "1.4e-6, 7.4e-3, 1.3e2, 2.9e4", "PBEsol": "2.2e-5, 6.7e-2, 6.3e2, 1.0e5", "HSE06": "1.5e-7, 1.2e-3, 3.6e1, 1.1e4", "fastest_over_slowest": "1.6e2, 59, 18, 9.6"}}, "routes_in_r²SCAN+rVV10": {"barrier for hopping, in the easiest direction": "The route runs along the [1-10] chains. On the corrected potential the route has 5 moves, of 0.4, 1.1, 4.0, 1.1 and 0.4 Å, and advances by (4.0, 0.0) Å.", "barrier for hopping, in any other direction": "The route runs across the [1-10] chains. On the corrected potential the route has 3 moves, of 0.4, 1.1 and 4.4 Å, and advances by (0.0, -5.7) Å."}, "sites_and_saddles_in_r²SCAN+rVV10": {"lowest site": {"nearest_neighbours_A": "1 Ga at 2.37, 1 As at 2.45", "height_over_the_clean_slab's_outermost_atom_A": 1.1, "most_displaced_atom_of_the_slab": "Ga, by 0.46 Å", "adatom's_Bader_charge_e": -0.21, "adatom's_Hirshfeld_moment_muB": 0.65, "cell's_moment_muB": 1.0, "highest_filled_and_lowest_empty_level_at_the_sampled_k_points_from_the_vacuum_eV": {"r²SCAN+rVV10": [-5.44, -4.37], "HSE06+D3(BJ)": [-5.63, -4.13]}, "atoms_around_the_adatom_A": "As 0.00 0.00 0.00; Ga -1.81 0.37 -1.49; As 0.66 2.13 -1.01; Ga 2.52 0.74 -1.72; As 0.32 -3.75 -1.10; As -1.68 -1.11 -3.39; Ga 0.31 -2.53 -3.24; As 2.32 -1.09 -3.30"}, "saddle of the hop in the easiest direction": {"energy_over_the_lowest_site_eV": 0.489, "nearest_neighbours_A": "1 Ga at 2.58, 1 As at 2.66, 1 As at 2.67", "height_over_the_clean_slab's_outermost_atom_A": 1.08, "most_displaced_atom_of_the_slab": "Ga, by 0.75 Å", "adatom's_Bader_charge_e": -0.11, "adatom's_Hirshfeld_moment_muB": 0.4, "cell's_moment_muB": 1.0, "highest_filled_and_lowest_empty_level_at_the_sampled_k_points_from_the_vacuum_eV": {"r²SCAN+rVV10": [-4.84, -4.28], "HSE06+D3(BJ)": [-4.88, -4.09]}, "adatom's_rough_share_of_the_motion_along_the_path": 0.69, "atoms_around_the_adatom_A": "As 0.00 0.00 0.00; Ga 0.00 2.21 -1.34; As 1.86 -1.48 -1.19; As -1.87 -1.48 -1.19; Ga 0.00 -2.86 -1.81; As 0.00 1.07 -3.48; Ga 1.95 -0.35 -3.40; Ga -1.96 -0.35 -3.40"}, "saddle of the hop in another direction": {"energy_over_the_lowest_site_eV": 1.157, "nearest_neighbours_A": "1 As at 2.38, 1 Ga at 2.88", "height_over_the_clean_slab's_outermost_atom_A": 1.47, "most_displaced_atom_of_the_slab": "As, by 0.40 Å", "adatom's_Bader_charge_e": -0.2, "adatom's_Hirshfeld_moment_muB": 0.66, "cell's_moment_muB": 1.0, "highest_filled_and_lowest_empty_level_at_the_sampled_k_points_from_the_vacuum_eV": {"r²SCAN+rVV10": [-4.81, -4.14], "HSE06+D3(BJ)": [-4.93, -3.96]}, "adatom's_rough_share_of_the_motion_along_the_path": 0.7, "atoms_around_the_adatom_A": "As 0.00 0.00 0.00; As 1.29 -0.76 -1.85; Ga -0.84 -1.87 -2.03; As -2.77 -0.57 -1.46; Ga 1.31 0.68 -3.80; As -0.73 1.99 -3.72; Ga -0.69 3.71 -2.04"}, "other site 1": {"energy_over_the_lowest_site_eV": 0.019, "nearest_neighbours_A": "1 Ga at 2.53, 1 As at 2.53, 1 Ga at 2.55", "height_over_the_clean_slab's_outermost_atom_A": 0.92, "most_displaced_atom_of_the_slab": "Ga, by 0.25 Å", "adatom's_Bader_charge_e": -0.23, "adatom's_Hirshfeld_moment_muB": 0.6, "cell's_moment_muB": 1.0, "highest_filled_and_lowest_empty_level_at_the_sampled_k_points_from_the_vacuum_eV": {"r²SCAN+rVV10": [-5.46, -4.56]}, "atoms_around_the_adatom_A": "As 0.00 0.00 0.00; Ga 1.97 0.79 -1.38; As -0.01 2.35 -0.94; Ga -1.98 0.80 -1.38; As 0.00 -3.51 -0.94; As 1.98 -0.87 -3.17; As -1.99 -0.87 -3.16; Ga 0.00 -2.31 -3.11"}}, "clean_surface": {"band_edges_on_a_Γ_centred_2x2_mesh_from_the_vacuum_eV": {"r²SCAN+rVV10": [-5.17, -4.16], "HSE06+D3(BJ)": [-5.33, -4.0]}, "the_same_at_the_k_points_of_the_adatom's_runs,_which_can_miss_the_edges": {"r²SCAN+rVV10": [-5.54, -3.85], "HSE06+D3(BJ)": [-5.7, -3.67]}}, "free_atom": {"moment_muB": {"r²SCAN+rVV10": 3.0, "rev-vdW-DF2": 3.0, "PBEsol": 3.0, "HSE06+D3(BJ)": 3.0}}, "run_times": ["r²SCAN+rVV10 relaxation of a clean slab (60 atoms): 88 s on 16 vCPUs (AMD EPYC).", "search for sites and paths on the learned potential PET-MAD-S v1.6.0 (61 atoms): 610 s on 8 vCPUs (AMD EPYC).", "r²SCAN+rVV10 single points that steer the search in the DFT code, 17 runs (61 atoms): 120 to 638 s each on 16 vCPUs (AMD EPYC, AMD EPYC 9755, Intel Xeon, Intel Xeon 6975P-C).", "search for sites and paths on the learned potential PET-MAD-S v1.6.0, corrected to the DFT points so far (61 atoms): 461 s on 16 vCPUs (AMD EPYC).", "search for sites and paths on the learned potential PET-MAD-S v1.6.0, corrected to the DFT points so far, 10 runs (61 atoms): 182 to 745 s each on 8 vCPUs (AMD EPYC, Intel Xeon).", "r²SCAN+rVV10 points that settle a minimum, and its search for lower states, in the DFT code, 3 runs (61 atoms): 271 to 748 s each on 16 vCPUs (AMD EPYC, Intel Xeon).", "r²SCAN+rVV10 points that settle a saddle, and its search for lower states, in the DFT code, 7 runs (61 atoms): 435 to 2,690 s each on 16 vCPUs (AMD EPYC, Intel Xeon).", "r²SCAN+rVV10 single point of a clean slab, with the search for lower states, in the DFT code (60 atoms): 107 s on 16 vCPUs (AMD EPYC).", "r²SCAN+rVV10 states of a free atom in the DFT code (1 atoms): 143 s on 8 vCPUs (Intel Xeon).", "r²SCAN+rVV10 single point of a clean slab, for its band edges, in the DFT code (60 atoms): 7 s on one H200.", "r²SCAN+rVV10 single points for the adatom's vibrations in the DFT code, 3 runs (61 atoms): 557 to 893 s each on 16 vCPUs (Intel Xeon).", "rev-vdW-DF2 relaxation of a clean slab, 2 runs (60 atoms): 38 to 86 s each on 16 vCPUs (AMD EPYC, Intel Xeon).", "rev-vdW-DF2 single point of a clean slab, with the search for lower states, in the DFT code (60 atoms): 60 s on 16 vCPUs (AMD EPYC).", "rev-vdW-DF2 states of a free atom in the DFT code (1 atoms): 49 s on 8 vCPUs (AMD EPYC).", "rev-vdW-DF2 points that settle a minimum, and its search for lower states, in the DFT code (61 atoms): 702 s on 16 vCPUs (Intel Xeon).", "rev-vdW-DF2 points that settle a saddle, and its search for lower states, in the DFT code, 2 runs (61 atoms): 269 to 489 s each on 16 vCPUs (AMD EPYC, Intel Xeon).", "PBEsol relaxation of a clean slab, 2 runs (60 atoms): 19 to 67 s each on 16 vCPUs (AMD EPYC, Intel Xeon).", "PBEsol single point of a clean slab, with the search for lower states, in the DFT code (60 atoms): 86 s on 16 vCPUs (Intel Xeon).", "PBEsol states of a free atom in the DFT code (1 atoms): 19 s on 8 vCPUs (AMD EPYC).", "PBEsol points that settle a minimum, and its search for lower states, in the DFT code (61 atoms): 298 s on 16 vCPUs (AMD EPYC).", "PBEsol points that settle a saddle, and its search for lower states, in the DFT code, 2 runs (61 atoms): 457 to 1,300 s each on 16 vCPUs (AMD EPYC).", "HSE06+D3(BJ) single point of a clean slab, with the search for lower states, in the DFT code (60 atoms): 33 s on one H200.", "HSE06+D3(BJ) states of a free atom in the DFT code (1 atoms): 36 s on 8 vCPUs (AMD EPYC).", "HSE06+D3(BJ) single point of a clean slab, for its band edges, in the DFT code (60 atoms): 12 s on one H200.", "HSE06+D3(BJ) single points, with the search for lower states, in the DFT code, 2 runs (61 atoms): 90 to 122 s each on one H100.", "r²SCAN+rVV10 single points for the adatom's vibrations in the DFT code (61 atoms): 47 s on one H100.", "rev-vdW-DF2 points that settle a saddle, and its search for lower states, in the DFT code (61 atoms): 67 s on one H100.", "rev-vdW-DF2 points that settle a minimum, and its search for lower states, in the DFT code (61 atoms): 35 s on one H100.", "PBEsol points that settle a saddle, and its search for lower states, in the DFT code (61 atoms): 35 s on one H100.", "PBEsol points that settle a minimum, and its search for lower states, in the DFT code (61 atoms): 35 s on one H100."]}